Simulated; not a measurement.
{"formula": "Ag2TeS3", "space_group": "C2/c", "property": "plasma frequency and Fermi velocity", "method": {"name": "r²SCAN", "program": "The DFT code and BoltzTraP2 26.3.1", "known_error": "In our tests on 28 metals, its plasma frequencies missed the measured ones by 13% in the median and were mostly too high, most of all in the magnets Fe and FeSn, at 1.7 and 2.6 times the measured."}, "notes": ["BoltzTraP2 interpolated the bands from 1598 irreducible k-points. The sums over the Fermi surface are at 300 K, without spin–orbit coupling. The plasma frequency is Drude's, unscreened. All electrons are taken to have one mean free path λ, which isn't calculated. Correlations that make electrons heavier are left out.", "The remaining notes are on the crystal's structure and ground state.", "r²SCAN puts Cu's and Ag's filled d levels too high, so such a compound's gap is typically 0.6 to 1.1 eV too narrow, and can close."], "caution": "Some of these results are doubtful; see the notes after them.", "values": {"plasma_frequency_eV": 0.35, "rms_fermi_velocity_1e5_m_per_s": 2.08, "resistivity_times_mean_free_path_1e-16_ohm_m2": 906, "lowest_plasma_frequency_eV": 0.22, "highest_plasma_frequency_eV": 0.47, "resistivity_times_mean_free_path_along_best_axis_1e-16_ohm_m2": 588, "resistivity_times_mean_free_path_along_worst_axis_1e-16_ohm_m2": null}, "structure": {"cell": {"a": 12.285, "b": 5.506, "c": 7.682, "beta": 108.22}, "sites": [["Ag", "8f", 0.1673, 0.0003, 0.0836], ["Te", "4e", 0, 0.4984, 0.25], ["S", "4e", 0, 0.0595, 0.25], ["S", "8f", 0.1635, 0.4997, 0.5819]], "relaxed_in": "r²SCAN", "starting_structure": "a calculated one from the Alexandria database"}, "ground_state": {"method": "r²SCAN", "program": "dft", "energy_above_hull_meV_per_atom": 60, "magnetic_order": "none"}, "notes_on_the_results": {"notes": ["The plasma frequency is 0.47 eV along b, 0.33 at 5° from the normal to the ab plane and 0.22 at 5° from a, with a root mean square of 0.35. On their own k-mesh, these sums have 0.023 states per eV and atom at the Fermi level.", "The resistivity times λ is 588 × 10⁻¹⁶ Ω m² along b, 930 normal to the ab plane and 1900 along a, with a harmonic mean of 906. A product of over 999 isn't given as a value, since it is only rough, and the k-mesh's noise can make it far too low.", "In this method it has few carriers, whose number rests on a slight overlap of the bands, so these figures are only rough.", "The remaining notes are on the crystal's structure and ground state.", "The crystal lies 60 meV per atom above another structure of this formula, a measured one (COD 1509712) in space group Cc."]}, "run_times": {"this_property": ["r²SCAN single point with band energies, 8 runs (12 atoms, 108 k-points): from 12 s (bands at 86 k-points) to 30 s (bands at 614 k-points) on 16 vCPUs, summing to 2.5 min.", "BoltzTraP2, band interpolation and Boltzmann transport, 4 runs (12 atoms, 5 bands): from 2 s (86 irreducible k-points) to 12 s (1,598 irreducible k-points) on 4 vCPUs (AMD EPYC), summing to 20 s.", "Together these used 42 vCPU-minutes."]}}